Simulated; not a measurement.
{"formula": "Fe2PtAu", "space_group": "Pmmm", "property": "optical response and colour of a metal", "method": {"name": "r²SCAN", "program": "dft", "known_error": "In our tests on 21 metals, its reflectance near 633 nm missed the measured one by 4 percentage points in the median, but by 19 to 28 in copper, TiN and AuAl₂, and in an earlier test by 38 in VN."}, "notes": ["The spectrum is that of independent particles, without local fields or spin–orbit coupling. The free electrons' damping isn't calculated, but taken as 0.1 eV. The transitions between bands are smeared by 0.1 eV, and their lifetimes, which would smooth peaks and dips, are left out.", "A reflectance is a flat surface's at normal incidence, and the colour is that of its mirror reflection in daylight. They and ε are means over polarisations. The film is free-standing and has that mean ε, and the sunlight is AM1.5G. The sphere is far smaller than the wavelength, and a value for a range is a mean over photon energy.", "r²SCAN puts the filled d bands of Au too high, so any transitions from them begin too low, in a true metal by some tenths of an eV. These are the figures of the magnetic order that is given, and can change much with that order. The plasma energy and colour can be far off if the moments are false.", "The lowest plasmon is taken as the first energy at which ε₁ rises through zero with an ε₂ under 2, or under 5 if that zero is sharp.", "The remaining notes are on the crystal's structure and ground state.", "r²SCAN puts the magnetic metals Cr, Fe and Co too low in energy beside many of their compounds, so one that has been made can seem unstable, most of all where that element is among its competing phases.", "r²SCAN can give a metal moments that are too large, or that the real one lacks, and can choose the wrong order."], "structure": {"cell": {"a": 2.75, "b": 3.856, "c": 5.456}, "sites": [["Fe", "2q", 0, 0, 0.2319], ["Pt", "1f", 0.5, 0.5, 0], ["Au", "1h", 0.5, 0.5, 0.5]], "relaxed_in": "r²SCAN", "starting_structure": "a calculated one from the Alexandria database"}, "values": {"unscreened_plasma_energy_of_free_electrons_eV": 6.35, "least_unscreened_plasma_energy_over_polarisations_eV": 5.87, "polarisation_of_plasmon_and_onset": "along b", "lowest_plasmon_eV": null, "interband_onset_eV": null, "reflectance_percent": {"450 nm": 53, "550 nm": 60, "633 nm": 61, "650 nm": 61}, "permittivity_at_633_nm": {"ε1": -6.3, "ε2": 23}, "interband_ε2": {"0.5 eV": 24, "0.75 eV": 21, "1 eV": 23, "1.25 eV": 27, "1.5 eV": 28, "2 eV": 22, "3 eV": 13, "5 eV": 6.9}, "plasmonic_quality_−ε1/ε2_at_633_nm": 0.27, "colour_CIELAB": {"L*": 82, "a*": -1, "b*": 6, "C*": 6}, "sunlight_absorbed_by_an_opaque_piece_percent": 36, "daylight_through_a_10_nm_film_percent": 22, "width_of_hyperbolic_range_eV": 0.0, "absorption_of_a_small_sphere_in_water_um2_per_um3": {"400 to 700 nm": 16, "700 to 1350 nm": 5.1}, "mean_interband_ε2_from_800_to_2500_nm": 24}, "ground_state": {"method": "r²SCAN", "program": "dft", "energy_above_hull_meV_per_atom": 64, "magnetic_order": "ferromagnetic"}, "notes_on_the_results": {"notes": ["The free electrons' plasma energy is 6.35 eV (6.5 along a, 6.6 along b and 5.9 along c). The plasmon is given for light polarised along b, where the crystal conducts best. That polarisation's ε₁ first rises through zero at 2.89 eV, but with an ε₂ of 11 that is too damped to count as a plasmon. That polarisation has no plasmon up to 24 eV.", "Up to 8 eV, the mean ε₂ of the transitions between bands has a local peak of 29 at 1.4 eV. For light polarised along b, the ε₂ of the transitions between bands is already over 1 at 0.3 eV, the lowest energy that is looked at, so no onset is given.", "At 633 nm, depending on the polarisation, it reflects 62% along a, 57% along b and 65% along c, a contrast of 9 points by the unrounded values.", "The absorption of a small sphere of it in water has no strong, clear peak between 0.5 and 5 eV, but rises to 77 μm² per μm³ by 5 eV. The sphere's plasmon needs ε₁ near −3.5 and a small ε₂.", "From 3.49 eV to 4.20 eV, ε₁ is negative for one polarisation and positive for another, and that is the widest of several such stretches. But to count as hyperbolic it has to be larger in size than ε₂ in both, and no such range is 0.05 eV wide. Within that stretch it comes nearest at 4.00 eV, where ε is −2.1 + 9.9i along a, 0.66 + 11i along b and −3.5 + 9.4i along c."]}, "run_times": {"this_property": ["r²SCAN single point with independent-particle optics (4 atoms, 3,564 k-points, 1,782-point k-mesh for the optics, 74 bands, k·p interpolation between the k-points, spin-polarised): 40 s on 16 vCPUs (AMD EPYC)."]}}